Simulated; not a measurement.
{"formula": "In2Te2Se", "space_group": "I4_1md", "property": "large polarons", "method": {"name": "r²SCAN+rVV10, by Fröhlich's model and Feynman's solution of it, from the band masses, the Born charges and the vibrations at Γ, with the response to a field in r²SCAN", "program": "dft", "known_error": "In our tests on six simple semiconductors and halides, the electrons' coupling lay within 20% of the value that follows from measurements in five (listed by Devreese, arXiv:cond-mat/0004497) and was half of it in CuCl (whose measured phonon we took from memory), and holes, edges of d or f bands and compounds of Pb, Bi or Po weren't tested."}, "notes": ["Spin–orbit coupling is left out. Where an edge is made of the levels of In or Te or Se, other than s levels, it can change that carrier's mass severalfold, and the other values change with the mass.", "Masses are in electron masses, at the polar phonons' energy from each band edge, and α is the Fröhlich coupling. The model leaves out short-range forces, which can trap a carrier whatever its α.", "Here k is in the reciprocal vectors of the cell that is given.", "The remaining notes are on the crystal's structure and ground state.", "The gap in r²SCAN+rVV10 is typically 20 to 30% too narrow, by our tests.", "With spin–orbit coupling a gap in r²SCAN+rVV10 is usually too narrow, so it needn't be nearer the real one than the gap without."], "caution": "Some of these results are doubtful; see the notes after them.", "values": {"electron_frohlich_coupling": null, "electron_polaron_binding_meV": null, "electron_polaron_mass_m_e": null, "hole_frohlich_coupling": null, "hole_polaron_binding_meV": null, "hole_polaron_mass_m_e": null, "mean_longitudinal_polar_phonon_meV": null}, "structure": {"cell": {"a": 7.917, "c": 12.769}, "sites": [["In", "8b", 0, 0.2413, 0], ["Te", "8b", 0, 0.2371, 0.2191], ["Se", "4a", 0, 0, 0.6315]], "relaxed_in": "r²SCAN+rVV10", "starting_structure": "a calculated one from the Alexandria database"}, "ground_state": {"method": "r²SCAN+rVV10", "program": "dft", "energy_above_hull_meV_per_atom": 83, "magnetic_order": "none"}, "notes_on_the_results": {"notes": ["A polar vibration is so soft that the coupling depends on small errors in the forces. The lowest polar one lies at 30 cm⁻¹, and its kinetic energy is 53% Se, 26% In and 21% Te. Adding (2.5 meV)² to the square of each vibration's energy changes the coupling by more than our limit of 8%.", "ε∞ is 6.02 and ε₀ is 8.84, and 1/ε∞ − 1/ε₀, as a mean over directions, is 0.0529. The longitudinal polar modes that screen most lie between 5 and 29 meV. One mean stands for them only roughly. Of all this, only ε∞ counts as a value.", "Electrons, at Γ: the conductivity mass is 0.22, and α uses ⟨√m⟩² = 0.22. Summed over the polar modes, α is 0.74, and with a mean phonon of 17 meV the length √(ħ/2mω) is 32.3 Å. The polaron is bound by 12.4 meV, and its mass is 0.25. Another valley at the zone-boundary point k = (0.5, 0, 0.5), 0.08 eV further from the gap, is left out. None of these numbers for the electrons counts as a value, since they rest on that soft vibration.", "Holes, at Γ: the conductivity mass is 0.51, and α uses ⟨√m⟩² = 0.58, over 2 bands. Summed over the polar modes, α is 1.19, and with a mean phonon of 17 meV the length √(ħ/2mω) is 19.8 Å. The polaron is bound by 20.3 meV, and its mass is 0.67. With the band's anisotropy, the coupling is taken to add to the polaron's mass as α = 1.48 would in a round band. By direction and band, the masses run from about 0.13 to 2.6 or more, so one mass stands for them only roughly. None of these numbers for the holes counts as a value, since they rest on that soft vibration.", "In this method a strain lowers the structure's energy, so it is mechanically unstable, and these values are for it undistorted.", "With so narrow a calculated gap, ε∞ and a light band's mass can be far off, and the polarons' values with them."]}, "run_times": {"this_property": ["r²SCAN+rVV10 finite-difference Γ-point phonons with their ground state (10 atoms, 75 k-points): 1.8 min on 16 vCPUs (AMD EPYC).", "r²SCAN DFPT permittivity and Born charges with their ground state (10 atoms, 75 k-points, further k-points of its own for the field's response): 55 s on 16 vCPUs (AMD EPYC).", "r²SCAN+rVV10 single point with band energies (10 atoms, 3×3×3 k-mesh, bands at 49 k-points): 12 s on 16 vCPUs (AMD EPYC).", "r²SCAN+rVV10 single point with band energies, 3 runs (10 atoms, 3×3×3 k-mesh, bands at 5 k-points): 12 to 17 s each on 4 vCPUs (AMD EPYC), summing to 43 s.", "Together these used 50 vCPU-minutes."]}}